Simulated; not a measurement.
{"formula": "C9H6CrO3", "space_group": "P2_1/m", "property": "point defect", "of": {"defect": "C vacancy", "site": ["C", "4f", 0.1053, 0.1192, 0.7369]}, "method": {"name": "r²SCAN+rVV10 supercell at one k-point, searched from several starting structures in PBEsol, corrected for its size, and set against HSE06's band edges", "program": "VASP 6.6.1, with our DFT code for the band edges and the permittivity, and pydefect 0.10.1 for the correction"}, "notes": ["Charges from +2 to −2 were calculated, in a supercell of 114 atoms whose images lie 9.4 Å apart. There, at one mean-value k-point, away from Γ, VASP relaxed ten defect structures with PBEsol, and then, with r²SCAN+rVV10, the best at each charge that the defect held. A relaxation stops, often at its first step in the second functional, once it is predicted to gain under 4 meV more in the first or 8 meV in the second, and that gain is counted. One that runs out of steps may have up to 50 meV left. The size correction (after Kumagai and Oba) uses a static permittivity of 3.6 to 3.9 by axis. Of three sites it is on the one that is lowest at a charge of 0, by 0.01 and 1.16 eV in PBEsol. Its other charges were started only there, and on another site its levels may differ. Of the five sites that C has, only three were calculated.", "Only the nearest neighbours are listed, so longer bonds may be left out. In such a compound of Cr, HSE06's gap may be too wide as well as too narrow, and the levels' depths err with it. The edges' error also passes into the formation energies of charged states, and of those with a shallow or localised carrier.", "The remaining notes are on the crystal's structure and ground state.", "In a crystal of molecules, the gap in r²SCAN+rVV10 was typically 35 to 45% narrower than by G₀W₀ in our tests."], "caution": "Some of these results are doubtful; see the notes after them.", "values": {"host_band_gap_eV": 4.17, "stable_charges": [0], "further_charges_may_be_stable": true, "transition_levels": [], "formation_energy_with_fermi_level_at_valence_band_top_eV": {"0": 0.83}, "formation_energy_with_fermi_level_in_mid_gap_eV": 0.83, "growth_for_these_energies": {"chemical_potentials_from_elements_at_0_K_eV": {"C": 0.0}, "in_equilibrium_with": ["the phases into which the crystal would decompose, in its place", "elemental C", "solid CH₄ from the Materials Project"]}}, "structure": {"cell": {"a": 5.878, "b": 10.782, "c": 6.422, "beta": 99.8}, "sites": [["Cr", "2e", 0.1669, 0.25, 0.4828], ["H", "4f", 0.1074, 0.0187, 0.7316], ["H", "4f", 0.2559, 0.6345, 0.3968], ["H", "4f", 0.4698, 0.1351, 0.8642], ["C", "2e", 0.944, 0.25, 0.2491], ["C", "4f", 0.099, 0.6843, 0.3358], ["C", "4f", 0.1053, 0.1192, 0.7369], ["C", "4f", 0.3115, 0.1851, 0.8108], ["C", "4f", 0.3252, 0.1347, 0.3592], ["O", "2e", 0.7957, 0.25, 0.1048], ["O", "4f", 0.4275, 0.0631, 0.2759]], "relaxed_in": "r²SCAN+rVV10", "starting_structure": "a measured one from the Crystallography Open Database"}, "ground_state": {"method": "r²SCAN+rVV10", "program": "our DFT code", "energy_above_hull_meV_per_atom": 354, "magnetic_order": "none"}, "notes_on_the_results": {"notes": ["Aligned by the mean electrostatic potential, HSE06's valence-band top lies 0.40 eV below r²SCAN+rVV10's, and its conduction-band bottom 0.44 eV above r²SCAN+rVV10's, whose gap is 3.34 eV with the supercell's settings. Unless it is said below, a deep level stays put while those edges move, so its depth changes by that edge's shift.", "At a charge of 0, one H atom nearby moves 1.7 Å, into the empty site, and then has 1 C at 1.09 Å, while one other H atom moves 1.6 Å, and 3 atoms have between them formed 1 C–H bond of 1.09 Å and 1 C–C bond of 1.48 Å. At a charge of −2, one H atom nearby moves 2.0 Å away from the site, and then has 1 C at 1.14 Å, while one other H atom moves 1.0 Å towards the site, and 4 atoms have between them formed 1 C–H bond of 1.14 Å and 1 C–C bond of 1.42 Å.", "By these energies the crystal can't form from H₂ and O₂ at 1000 K and 1 bar (−0.71 eV for H and −1.10 eV for O), so, of the growths that its competing phases allow, the one that needs the least of those gases is taken, whether or not it is the best. These energies put the crystal 354 meV per atom above its competing phases of other formulas, so it is taken as level with them, which narrows the chemical potentials' range or fixes them.", "The following capture's numbers are only for information, and aren't settled, since the energy of one of its two charges isn't. At a charge of −2 the defect can capture a hole from the valence-band top, which frees 3.07 eV. The atoms then rearrange, by 5.9 amu^½ Å in mass-weighted distance, and give 0.53 eV to phonons, so the emission peaks at 2.54 eV. Of that relaxation, 0.08 eV is the correction for the cell's size, mostly for the ions' polarisation beyond it. The motion and its forces are only those within the cell. An atom moves by 1.5 Å or more, so that distance is too long if a like site lies nearer. By the forces that set off that motion, the phonons' mean energy is 89 meV, and so the Huang–Rhys factor is 6.0. That makes the band 0.51 eV wide at half its height in the cold, and 0.53 eV at 300 K. The two states' parabolas cross 3.0 eV up, which is the classical barrier to capture without light. Any error in HSE06's gap passes into these energies. This capture is at the level (−1/−2), 3.07 eV above the valence-band top and 1.10 eV below the conduction-band bottom. That isn't among the levels above, since the state at a charge of −1 misses being stable by 0.10 eV where it comes nearest. In that state, with one unpaired electron and 36% of the atoms' spin on one Cr, one H atom nearby moves 1.9 Å, into the empty site, and then has 1 C at 1.12 Å, while one other H atom moves 1.2 Å towards the site, and 3 atoms have between them formed 1 C–H bond of 1.12 Å and 1 C–C bond of 1.52 Å.", "At a charge of −2, but for the move of the conduction-band bottom to HSE06's, electrons are bound hardly more deeply than in the perfect crystal, if at all, and may lie on the host. So that charge isn't counted. Whether a charge more negative than 0 is stable isn't known, since that turns on an energy that this method can't give.", "These numbers aren't settled, and are only for information. With the Fermi level at the valence-band top, the formation energy came out at 4.11 eV at a charge of −1 and 7.18 eV at −2. Counted from the valence-band top, the runs put the level (0/−2) at 3.18 eV.", "No growth is in equilibrium with so unstable a crystal. Its own atoms' chemical potentials are on average 0.35 eV higher than those that are used, and one element's may be many times that, which would shift the formation energies, but not the levels."], "on_the_method": {"known_error": "This sort of defect wasn't checked systematically, but donors' levels deeper than 0.1 eV were 0.4 eV from measured ones on average, and anion vacancies' 0.6 eV; formation energies were 0.5 eV off for Schottky and Frenkel pairs, nearly all in halides, and a like calculation of neutral oxygen vacancies was 0.8 eV off."}}, "run_times": {"this_property": ["Our DFT code, r²SCAN single point, 2 runs (38 atoms): 7 s (36 k-points) and 11 s (108 k-points) on 16 vCPUs (AMD EPYC).", "Our DFT code, r²SCAN single point with band energies, 3 runs (38 atoms): from 8 s (36 k-points, bands at 38 k-points) to 16 s (36 k-points, bands at 87 k-points) on 16 vCPUs, summing to 35 s.", "Our DFT code, HSE06 single point with band energies (38 atoms, 20 k-points, bands at 2 k-points): 2.6 min on 16 vCPUs (Intel Xeon).", "Our DFT code, r²SCAN DFPT Γ-point phonons, permittivity and Born charges with their ground state (38 atoms, 36 k-points, further k-points of its own for the field's response): 2.1 min on 16 vCPUs (Intel Xeon).", "pydefect, finite-size charge corrections, 12 runs: 2 to 3 s each on 4 vCPUs, summing to 29 s.", "Its runs, timed or not, include those on the perfect crystal, and any on an element, but not those behind its hull of competing phases."]}}